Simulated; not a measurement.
{"formula": "SrTaO3", "space_group": "Pnma", "property": "band gap", "method": {"name": "HSE06, without phonons or spin–orbit coupling, but for the values that name the coupling", "program": "dft", "known_error": "In our tests HSE06 closed several narrow gaps, of up to 0.3 eV, and an optical one of 0.75 eV. A zero can also be false where the real crystal has a lower symmetry."}, "notes": ["The calculation keeps the crystal's symmetry, so it could miss a gap that needs orbitals or charges to order, or atoms to pair."], "values": {"band_gap_eV": 0.0, "band_gap_with_spin_orbit_eV": 0.0}, "structure": {"cell": {"a": 5.68, "b": 8.082, "c": 5.686}, "sites": [["Sr", "4c", 0.005, 0.25, 0.4997], ["Ta", "4a", 0, 0, 0], ["O", "4c", 0.4988, 0.25, 0.4864], ["O", "8d", 0.2256, 0.5068, 0.2743]], "relaxed_in": "r²SCAN", "starting_structure": "a calculated one from the Open Quantum Materials Database"}, "ground_state": {"method": "r²SCAN", "program": "dft", "energy_above_hull_meV_per_atom": 72, "band_gap_eV": 0.0, "band_gap_with_spin_orbit_eV": 0.0, "magnetic_order": "none"}, "notes_on_the_results": {"notes": ["When HSE06 is made self-consistent with spin–orbit coupling, there is still no gap."]}, "run_times": {"this_property": ["HSE06 single point with band energies (20 atoms, 64 k-points, bands at 2 k-points): 2.4 min on 16 vCPUs (AMD EPYC).", "HSE06 single point (20 atoms, 64 k-points): 90 s on 16 vCPUs (AMD EPYC).", "r²SCAN+SOC single point with band energies (20 atoms, 96 k-points, with a search for the band edges over many further k-points): 26 s on 16 vCPUs (AMD EPYC).", "HSE06+SOC single point (20 atoms, 64 k-points): 2.0 h on 16 vCPUs (AMD EPYC).", "Together these used 33 vCPU-hours."]}}